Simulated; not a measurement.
{"formula": "La2Pt4GaSi3", "space_group": "P-4m2", "property": "Bader charges", "method": {"name": "r²SCAN, with Bader's analysis of the density", "program": "our DFT code", "known_error": "In our tests on over 100 crystals, our DFT code's and VASP's mean charges of an element differed by 0.01 e in the median, and by about 0.3 e at most, in perchlorates, where our DFT code's match a calculation with all the electrons."}, "notes": ["Sites are numbered by element in the order of the structure's list, and are given only where an element's atoms differ by 0.05 e or more.", "A Bader charge is not an oxidation state: in a salt it's usually smaller, and in an alloy it also counts how the atoms share the space.", "Our own script averages the atoms' charges, and gives any maximum of the density on a bond between two like atoms of a non-metal or metalloid to those atoms.", "Electrons between the atoms, as in an electride, count as an atom's unless the density has a maximum there.", "The values leave out spin–orbit coupling."], "structure": {"cell": {"a": 4.314, "c": 9.977}, "sites": [["La", "2g", 0, 0.5, 0.2541], ["Pt", "1a", 0, 0, 0], ["Pt", "1b", 0.5, 0.5, 0], ["Pt", "2g", 0, 0.5, 0.6305], ["Ga", "1c", 0.5, 0.5, 0.5], ["Si", "1d", 0, 0, 0.5], ["Si", "2g", 0, 0.5, 0.8743]], "relaxed_in": "r²SCAN", "starting_structure": "a calculated one from the Alexandria database"}, "values": {"mean_charges_e": {"La": 1.65, "Pt": -1.45, "Ga": 0.49, "Si": 0.67}, "charges_of_unlike_sites_e": {"Pt1": -1.23, "Pt2": -1.23, "Pt3": -1.67, "Si1": 0.49, "Si2": 0.76}, "mean_basin_volumes_Å3": {"La": 20.1, "Pt": 23.3, "Ga": 13.2, "Si": 13.0}}, "ground_state": {"method": "r²SCAN", "program": "our DFT code", "energy_above_hull_meV_per_atom": 2, "magnetic_order": "none"}, "run_times": {"this_property": ["Our DFT code, r²SCAN single point with Bader charges (10 atoms, 486 k-points): 43 s on 4 vCPUs (AMD EPYC)."]}}